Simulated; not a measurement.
{"formula": "La3NSe3", "space_group": "P2_1/c", "property": "effective masses", "method": {"name": "r²SCAN+rVV10 without spin–orbit coupling or phonons, as the bare bands' conductivity masses, averaged over each edge's carriers at 300 K", "program": "The DFT code and BoltzTraP2 26.3.1", "known_error": "In our tests against HSE06 with spin–orbit coupling, r²SCAN's mean masses were 8% off for the electrons of 12 semiconductors and 13% off for the holes of nine, which were mostly too light."}, "notes": ["A carrier's mass is the harmonic mean over directions.", "The distance to the next band is the least at one k-point, among the states within 0.1 eV of the edge.", "Coordinates of k are in the reciprocal axes of the conventional cell.", "The remaining notes are on the crystal's structure and ground state.", "The gap in r²SCAN+rVV10 is typically 20 to 30% too narrow, by our tests."], "caution": "The crystal's structure or ground state is in some doubt; see the notes after the results.", "structure": {"cell": {"a": 7.591, "b": 13.083, "c": 9.233, "beta": 126.14}, "sites": [["La", "4e", 0.1849, 0.0726, 0.2509], ["La", "4e", 0.1976, 0.0816, 0.6726], ["La", "4e", 0.269, 0.7128, 0.2726], ["N", "4e", 0.0302, 0.571, 0.1503], ["Se", "4e", 0.2207, 0.2105, 0.9718], ["Se", "4e", 0.2972, 0.5985, 0.5821], ["Se", "4e", 0.332, 0.6089, 0.0131]], "relaxed_in": "r²SCAN+rVV10", "starting_structure": "a calculated one from the Alexandria database"}, "values": {"electron_mass_mₑ": 0.9, "electron_masses_by_direction_mₑ": {"at 17° from a": 0.71, "at 17° from the normal to the ab plane": 0.98, "along b": 1.1}, "electron_density_of_states_mass_mₑ": 1.3, "effective_density_of_conduction_states_at_300_K_per_cm3": 3.7e+19, "conduction_bottom_at": "near k = (0.5, 0.28, 0)", "distance_to_the_next_conduction_band_eV": 0.0, "hole_mass_mₑ": 1.8, "hole_masses_by_direction_mₑ": {"along b": 1.1, "at 9° from a": 1.6, "at 9° from the normal to the ab plane": 11}, "hole_density_of_states_mass_mₑ": 3.8, "effective_density_of_valence_states_at_300_K_per_cm3": 1.9e+20, "valence_top_at": "Γ", "distance_to_the_next_valence_band_eV": 0.0}, "ground_state": {"method": "r²SCAN+rVV10", "program": "dft", "energy_above_hull_meV_per_atom": 23, "magnetic_order": "none"}, "notes_on_the_results": {"notes": ["The remaining notes are on the crystal's structure and ground state.", "The crystal lies 23 meV per atom above another structure of this formula, one built by analogy with a form of Pr₃NSe₃, in space group Pnma."]}, "run_times": {"this_property": ["r²SCAN+rVV10 single point with band energies, 6 runs (28 atoms, 12 k-points): from 51 s (bands at 32 k-points) to 4.4 min (bands at 226 k-points) on 16 vCPUs, summing to 16 min.", "r²SCAN+rVV10 single point with band energies (28 atoms, 12 k-points, bands at 1 k-point): 38 s on 4 vCPUs (Intel Xeon).", "BoltzTraP2, band interpolation and Boltzmann transport (28 atoms, 10 bands, 728 irreducible k-points): 16 s on 4 vCPUs (AMD EPYC).", "Together these used 4.2 vCPU-hours."]}}